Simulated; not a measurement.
{"formula": "Cs2NbBr2Cl4", "space_group": "I4/mmm", "property": "refractive index and optical absorption", "method": {"name": "r²SCAN+rVV10 by independent particles, moved to HSE06's gap, without excitons, local fields, phonons or spin–orbit coupling", "program": "dft", "known_error": "We have no test on magnets, and in our tests on 54 other crystals with direct gaps over 1.2 eV, it missed the refractive index measured below the gap by 3% on average."}, "notes": ["The onsets share the error of HSE06's gap. In our one test on a magnet of a 4d or 5d metal HSE06's gap was about 2 eV wider than the measured one, and in 44 magnetic insulators of 3d metals it missed by 0.7 eV on average.", "Coordinates of k are in the reciprocal axes of the conventional cell.", "The remaining notes are on the crystal's structure and ground state.", "Without a U, the gap in r²SCAN+rVV10 of a compound with moments on an open d shell can be several times too narrow.", "r²SCAN+rVV10 can choose the wrong magnetic order, or give one to a crystal that really has none."], "caution": "Some of these results are doubtful; see the notes after them.", "structure": {"cell": {"a": 7.375, "c": 10.356}, "sites": [["Cs", "4d", 0, 0.5, 0.25], ["Nb", "2a", 0, 0, 0], ["Br", "4e", 0, 0, 0.2511], ["Cl", "8h", 0.2318, 0.2318, 0]], "relaxed_in": "r²SCAN+rVV10", "starting_structure": "a calculated one from the Alexandria database"}, "values": {"refractive_index_at_long_wavelengths": 1.91, "electronic_permittivity": 3.67, "refractive_index_at_589_nm": 1.75, "refractive_index_at_589_nm_by_polarisation": {"across c": 1.78, "along c": 1.7}, "birefringence_at_long_wavelengths": 0.072, "birefringence_at_589_nm": 0.096, "abbe_number": null, "onset_of_direct_absorption_at_1_per_μm_eV": 1.69, "onset_above_band_gap_eV": 0.34, "onset_of_direct_absorption_at_10_per_μm_eV": 1.74, "direct_absorption_at_589_nm_per_μm": 0.007, "efficiency_of_an_ideal_solar_cell_0.5_μm_thick_by_direct_absorption_percent": 7.9}, "ground_state": {"method": "r²SCAN+rVV10", "program": "dft", "energy_above_hull_meV_per_atom": 0, "magnetic_order": "ferromagnetic", "kind_of_order_is_decided_in_this_method": false}, "notes_on_the_results": {"notes": ["Every transition is moved up by 1.13 eV, which makes the least direct gap 1.40 eV, as in HSE06. The band gap in HSE06 is 1.35 eV, and without phonons nothing is absorbed between the two.", "The transition across r²SCAN+rVV10's least direct gap, at the zone-boundary point k = (0, 0, 1), is forbidden or nearly so: its Kane energy 2|p|²/m is under 0.01 eV. No transition at that point up to 3.0 eV higher has a mean Kane energy of 1 eV.", "The polarisations' onsets lie close together: their spread, from where one reaches 1 per μm to where all do, is 0.05 eV.", "Up to 8 eV, the mean ε₂, smoothed by 0.1 eV, has peaks of 2.2 at 1.8 eV, 3.0 at 5.2 eV and 3.3 at 6.8 eV.", "Light of 589 nm lies above the direct gap, so the index there is the real part of a complex one, which we haven't tested and which can change fast with the wavelength. The mean index rises by 0.7135 from 656 to 486 nm, for an Abbe number of 1.1, which doesn't count, since the crystal absorbs at or near those wavelengths.", "Sunlight (AM1.5G) offers 34.7 mA/cm² above the band gap of 1.35 eV, of which a film 500 nm thick on a mirror, with no reflection at its front, absorbs 8.5. With only the radiative loss of a perfect absorber with that gap, a film's efficiency would be 7.9%. That is as uncertain as the absorption near the edge.", "The shift exceeds the gap that it corrects, so the strength of the absorption near the edge is uncertain. Where that absorption is strong, the index is uncertain too, even at long wavelengths. In a magnet one shift for all transitions is crude, and those within an ion's own shell, which colour many such crystals, are missing. Its magnetic order, with its orbitals, has less symmetry than the given structure, and so adds to any difference between polarisations. Domains, or warmth, would average that part out.", "The order of its spins splits polarisations that the given structure makes alike, so the spread of the onsets is unsure, and the birefringence may owe something to that order.", "The remaining notes are on the crystal's structure and ground state.", "The magnetic order is undecided, since the lowest states are too close to rank with confidence.", "A distortion to a lower symmetry strains the crystal by up to 0.3% and shifts atoms by up to 0.02 Å, which is averaged out in the structure that is given."]}, "run_times": {"this_property": ["HSE06 single point with band energies (9 atoms, 3×3×3 k-mesh, bands at 5 k-points, spin-polarised): 12 s on 16 vCPUs (AMD EPYC).", "r²SCAN+rVV10 single point with independent-particle optics (9 atoms, 5×5×5 k-mesh, 92 bands, k·p interpolation between the k-points, spin-polarised): 2.0 min on 4 vCPUs (Intel Xeon).", "r²SCAN+rVV10 single point with independent-particle optics (9 atoms, 5×5×5 k-mesh, 1 k-point for the optics, 18 empty bands, spin-polarised): 21 s on 16 vCPUs (Intel Xeon).", "Together these used 17 vCPU-minutes."]}}